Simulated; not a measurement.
{"formula": "Cs2Mo7O22", "space_group": "C2/c", "property": "spin–orbit splittings at the band edges", "method": {"name": "r²SCAN with spin–orbit coupling", "program": "dft", "known_error": "In our tests on 11 semiconductors with no atom heavier than tellurium, r²SCAN's split-off energies were typically 5% under the measured ones (in Carrier and Wei, arXiv:cond-mat/0403409), while its gaps are usually too narrow, and its spin splittings have had only one test against measurement (Sakano et al., arXiv:1205.3005)."}, "notes": ["The bands, and so the gap, were made self-consistent with spin–orbit coupling, with no atom moved.", "The crystal has an inversion, which with time reversal keeps every level twofold, so no band's spins are split.", "Coordinates of k are in the reciprocal axes of the conventional cell.", "The remaining notes are on the crystal's structure and ground state.", "In a wide-gap oxide of Ti, V, Nb, Ta, Mo or W, the gap in r²SCAN is typically 0 to 15% below the measured edge of absorption, by our tests."], "structure": {"cell": {"a": 22.063, "b": 5.505, "c": 19.591, "beta": 124.51}, "sites": [["Cs", "8f", 0.1507, 0.1629, 0.1742], ["Mo", "4e", 0, 0.1237, 0.25], ["Mo", "8f", 0.0387, 0.2441, 0.9056], ["Mo", "8f", 0.1627, 0.357, 0.8618], ["Mo", "8f", 0.1906, 0.3142, 0.5268], ["O", "8f", 0.0153, 0.0194, 0.1677], ["O", "8f", 0.0216, 0.4751, 0.6423], ["O", "8f", 0.0374, 0.1938, 0.9904], ["O", "8f", 0.0759, 0.198, 0.8204], ["O", "8f", 0.0754, 0.3129, 0.3035], ["O", "8f", 0.1303, 0.0811, 0.4742], ["O", "8f", 0.1329, 0.4208, 0.9563], ["O", "8f", 0.1733, 0.394, 0.7827], ["O", "8f", 0.1913, 0.3439, 0.6141], ["O", "8f", 0.219, 0.3608, 0.4325], ["O", "8f", 0.226, 0.1301, 0.9194]], "relaxed_in": "r²SCAN", "starting_structure": "a measured one from the Crystallography Open Database"}, "values": {"r²SCAN_gap_without_the_coupling_eV": 3.12, "r²SCAN_gap_with_the_coupling_eV": 3.12, "valence_top_at": "near k = (0.67, 0, −0.33)", "conduction_bottom_at": "Γ", "valence_spin_splitting_meV": 0, "valence_spin_splitting_coefficient_α_eV_Å": 0, "conduction_spin_splitting_meV": 0, "conduction_spin_splitting_coefficient_α_eV_Å": 0}, "ground_state": {"method": "r²SCAN", "program": "dft", "energy_above_hull_meV_per_atom": 4, "magnetic_order": "none"}, "notes_on_the_results": {"notes": ["Without the coupling, neither edge is a threefold level that lies clear of the other bands, so no split-off energy is given."]}, "run_times": {"this_property": ["r²SCAN+SOC single point with band energies (62 atoms, 16 k-points, with a search for the band edges over many further k-points): 92 s on 16 vCPUs (Intel Xeon)."]}}